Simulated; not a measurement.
{"material": "amorphous Al₇₄La₁₇Si₉ oxide", "family": "amorphous high-κ oxides", "design": {"base": "Al", "second": "La", "second_percent": 17, "third": "Si", "third_percent": 9, "fourth": null, "fourth_percent": 0, "nitrogen": 0}, "nominal_atomic_percent": {"Al": 29.08, "La": 6.68, "O": 60.71, "Si": 3.54}, "method": "One cell of this glass, which learned potentials quenched from the melt and DFT then relaxed. One cell's values scatter about the glass's. Springs kept the hot anions from pairing. So fast a quench leaves more disorder than a real glass has, and the composition may really crystallise or unmix. VASP then calculated the cells in r²SCAN+rVV10 at one k-point, without spin. A cell counts as relaxed if no force is over 0.15 eV/Å. A learned potential proposes how the ions follow a strain or a field, and directions in which it slides are pinned. That can leave one cell's modulus a fifth too high. The moduli are Voigt's averages, an upper bound. Neighbours are counted within 1.32 times the cation's usual distance to its three nearest anions, and their means are over the cations. The mean bond length averages each kind of bond's median. The formation energy is from the elements' crystals and molecules, whose runs had their own cutoff and k-meshes, with no correction. The electrons' responses are plain r²SCAN's. The spectrum is of independent electrons on a finer mesh, with the empty bands raised by HSE06's shift. Tauc's line is fitted where α is 30,000 to 200,000 per cm, and no gap is given where it ends well below the cells' lowest transitions. The index is at 633 nm, from ε∞ in a finite field, with that spectrum's dispersion.", "check_against_measurements": {"summary": "Against measurements on dense films and bulk glasses of oxides and oxynitrides, this method's mean error, and its root-mean-square error in a change, were: density 1% low and 5% (45 cases); Young's modulus 18% low and 21% (29 cases); index 1% high and 3% (34 cases); dielectric constant κ 3% low and 37% (76 cases); Tauc gap 13% low and 23% (31 cases, and 1 with no value). Over amorphous materials of all sorts, they were 1% high and 2% for 50 bond lengths, and 1% high and 13% for 53 coordination numbers. No formation energy or thermal conductivity was compared.", "properties": {"density": {"bar": "met", "least_change_taken_as_resolved": "12%"}, "Young's modulus": {"bar": "missed, with an error in a change of 21% (23% among films), against a bar of 11% and 64% for predicting no change", "least_change_taken_as_resolved": "26%"}, "refractive index": {"bar": "missed, with an error in a change of 4.1% among films, against a bar of 3.5% and 19% for predicting no change", "least_change_taken_as_resolved": "7%"}, "dielectric constant κ": {"bar": "missed, with an error in a change of 37% (45% among films), against a bar of 15% and 90% for predicting no change", "least_change_taken_as_resolved": "57%"}, "Tauc gap": {"bar": "missed, with an error in a change of 23%, against a bar of 9% and 39% for predicting no change", "least_change_taken_as_resolved": "26%"}, "mean bond length": {"bar": "missed, with an error in a change of 2.7% among films, against a bar of 2% and 22% for predicting no change", "least_change_taken_as_resolved": "4%"}, "mean coordination number": {"bar": "missed, with an error in a change of 13% (15% among films), against a bar of 10% and 69% for predicting no change", "least_change_taken_as_resolved": "17%"}}}, "atoms_in_the_cell": {"Al": 29, "La": 7, "O": 60, "Si": 3}, "density_g_per_cm3": 3.916, "youngs_modulus_gpa": 122.4, "mean_coordination": 5.077, "mean_bond_length_angstrom": 2.007, "formation_energy_ev_per_atom": -3.318, "static_dielectric_constant": 11.697, "refractive_index": 1.751, "tauc_gap_ev": 6.354, "bulk_modulus_gpa": 88.881, "shear_modulus_gpa": 48.171, "electronic_dielectric_constant": 3.019, "hse06_gap_between_levels_at_gamma_ev": 5.569, "failures": [], "structure_from_the_learned_potential": {"cubic_cell_side_angstrom": 10.585, "positions_angstrom": {"Al": [[9.458, 5.056, 3.768], [3.389, 6.954, 5.483], [10.411, 4.671, 9.253], [6.532, 2.125, 2.126], [2.0, 8.746, 1.672], [3.54, 5.864, 2.279], [7.707, 4.024, 7.951], [2.403, 2.343, 9.286], [0.479, 6.452, 6.561], [1.12, 6.716, 3.884], [8.037, 1.203, 5.978], [1.641, 10.221, 9.48], [0.963, 4.407, 1.369], [3.025, 1.931, 6.336], [10.124, 1.556, 8.374], [4.975, 2.922, 8.751], [8.992, 10.314, 3.45], [9.194, 7.998, 5.357], [3.928, 0.371, 1.014], [9.854, 10.026, 0.189], [7.174, 4.187, 5.463], [6.647, 9.588, 1.524], [3.977, 3.454, 1.273], [9.891, 7.858, 8.68], [4.823, 7.719, 0.835], [7.886, 8.328, 10.21], [9.589, 1.9, 1.176], [10.127, 6.845, 1.42], [4.158, 8.851, 9.108]], "La": [[7.221, 4.886, 0.616], [0.9, 9.949, 6.429], [6.656, 7.087, 3.436], [1.649, 1.444, 3.285], [2.977, 5.59, 8.993], [4.636, 10.141, 4.256], [6.163, 7.063, 7.201]], "O": [[3.824, 3.322, 10.043], [7.725, 4.778, 3.951], [5.171, 6.074, 1.617], [5.268, 8.687, 2.44], [3.6, 2.459, 4.788], [0.534, 5.232, 2.928], [8.49, 1.111, 4.319], [9.588, 7.964, 0.137], [9.853, 0.3, 1.964], [9.367, 0.719, 7.047], [4.601, 7.18, 9.558], [9.802, 1.27, 10.112], [0.401, 2.808, 1.673], [8.111, 2.677, 1.569], [5.731, 3.32, 1.115], [2.894, 6.4, 3.832], [3.047, 7.391, 1.262], [5.737, 1.39, 8.533], [1.278, 1.107, 8.375], [4.776, 7.973, 5.19], [4.518, 9.456, 0.128], [6.689, 7.782, 0.678], [1.668, 7.464, 5.622], [2.342, 10.501, 4.82], [6.123, 4.227, 8.763], [5.419, 4.431, 5.313], [0.29, 6.26, 8.428], [8.688, 4.317, 9.393], [1.262, 3.694, 9.6], [2.663, 4.755, 1.169], [5.954, 2.383, 3.763], [3.404, 2.896, 7.769], [7.529, 2.823, 6.578], [1.192, 4.848, 6.415], [5.774, 0.573, 1.681], [1.285, 2.18, 5.913], [3.421, 1.913, 1.86], [10.079, 6.479, 4.842], [2.942, 10.086, 2.311], [8.77, 6.194, 2.294], [10.063, 7.95, 6.887], [10.459, 9.542, 8.97], [10.135, 3.266, 7.645], [7.519, 7.8, 5.437], [0.015, 5.486, 0.348], [2.911, 0.819, 10.128], [9.954, 9.362, 4.595], [2.527, 9.024, 8.532], [8.1, 7.651, 8.659], [4.127, 4.223, 2.998], [1.073, 9.664, 0.495], [6.536, 0.251, 6.178], [3.794, 6.244, 7.03], [0.701, 7.786, 2.48], [7.709, 5.311, 6.758], [4.016, 0.503, 6.699], [9.967, 3.704, 4.891], [7.964, 9.965, 0.193], [5.441, 9.347, 8.026], [7.727, 9.266, 2.889]], "Si": [[0.326, 3.494, 6.165], [5.478, 0.274, 7.402], [4.785, 3.414, 4.224]]}}, "structure_relaxed_by_dft": {"cubic_cell_side_angstrom": 10.588, "positions_angstrom": {"Al": [[9.462, 5.061, 3.748], [3.376, 6.965, 5.478], [10.39, 4.639, 9.211], [6.516, 2.122, 2.101], [1.989, 8.757, 1.705], [3.529, 5.856, 2.287], [7.636, 4.031, 7.937], [2.397, 2.317, 9.267], [0.485, 6.472, 6.558], [1.105, 6.708, 3.872], [8.099, 1.223, 5.982], [1.641, 10.212, 9.481], [0.955, 4.39, 1.292], [2.996, 1.727, 6.256], [10.143, 1.608, 8.403], [4.953, 2.877, 8.703], [9.004, 10.324, 3.451], [9.188, 7.987, 5.346], [3.886, 0.367, 1.049], [9.865, 10.005, 0.19], [7.198, 4.19, 5.427], [6.639, 9.601, 1.52], [3.97, 3.456, 1.24], [9.882, 7.825, 8.694], [4.793, 7.73, 0.855], [7.867, 8.343, 10.201], [9.6, 1.876, 1.187], [10.127, 6.843, 1.409], [4.15, 8.859, 9.112]], "La": [[7.261, 4.868, 0.642], [0.816, 9.95, 6.483], [6.652, 7.087, 3.412], [1.666, 1.521, 3.324], [3.01, 5.542, 8.971], [4.716, 10.178, 4.306], [6.162, 7.063, 7.186]], "O": [[3.816, 3.309, 10.01], [7.73, 4.758, 3.893], [5.168, 6.081, 1.623], [5.254, 8.706, 2.454], [3.604, 2.481, 4.795], [0.517, 5.244, 2.874], [8.566, 1.144, 4.323], [9.578, 7.97, 0.131], [9.87, 0.274, 1.961], [9.4, 0.768, 7.079], [4.552, 7.18, 9.584], [9.831, 1.26, 10.124], [0.387, 2.807, 1.704], [8.107, 2.644, 1.555], [5.726, 3.329, 1.099], [2.874, 6.371, 3.848], [3.036, 7.396, 1.319], [5.839, 1.394, 8.563], [1.27, 1.093, 8.372], [4.763, 7.993, 5.189], [4.426, 9.448, 0.156], [6.65, 7.838, 0.672], [1.659, 7.499, 5.614], [2.423, 0.145, 5.069], [6.041, 4.248, 8.699], [5.445, 4.46, 5.27], [0.288, 6.247, 8.424], [8.646, 4.3, 9.365], [1.238, 3.664, 9.664], [2.661, 4.763, 1.142], [5.945, 2.366, 3.748], [3.387, 2.741, 7.736], [7.533, 2.828, 6.558], [1.224, 4.891, 6.395], [5.744, 0.573, 1.66], [1.259, 2.221, 5.892], [3.404, 1.924, 1.86], [10.082, 6.484, 4.822], [2.893, 10.106, 2.406], [8.748, 6.229, 2.28], [10.028, 7.93, 6.891], [10.472, 9.511, 8.963], [10.194, 3.319, 7.675], [7.513, 7.775, 5.413], [10.532, 5.466, 0.323], [2.879, 0.817, 10.157], [9.953, 9.361, 4.6], [2.545, 9.077, 8.478], [8.089, 7.606, 8.676], [4.114, 4.216, 2.976], [1.085, 9.633, 0.485], [6.695, 0.17, 6.236], [3.798, 6.258, 7.021], [0.679, 7.797, 2.483], [7.706, 5.311, 6.737], [4.216, 0.485, 6.674], [9.943, 3.763, 4.927], [7.975, 9.976, 0.2], [5.517, 9.336, 8.118], [7.701, 9.315, 2.908]], "Si": [[0.346, 3.537, 6.169], [5.62, 0.245, 7.447], [4.781, 3.419, 4.215]]}}, "run_times": ["melt and quench on the learned potential PET-MAD-S 1.6 (with VASP's single points, to correct its pressure), 6 runs (97 to 99 atoms): 4,643 to 8,400 s each on 4 vCPUs (AMD EPYC, Intel Xeon).", "r²SCAN+rVV10 relaxation in VASP, 6 runs (97 to 99 atoms): 229 to 1,163 s each on 16 vCPUs (AMD EPYC, Intel Xeon).", "r²SCAN response to a field in VASP, 4 runs (97 to 99 atoms): 953 to 1,841 s each on 16 vCPUs (AMD EPYC, Intel Xeon).", "r²SCAN+rVV10 force constants in VASP, 4 runs (97 to 99 atoms): 716 to 1,268 s each on 16 vCPUs (AMD EPYC).", "r²SCAN+rVV10 elastic constants in VASP, 6 runs (97 to 99 atoms): 774 to 1,367 s each on 16 vCPUs (AMD EPYC, Intel Xeon).", "HSE06 levels in VASP, 4 runs (97 to 99 atoms): 161 to 210 s each on 16 vCPUs (AMD EPYC, Intel Xeon).", "r²SCAN optical spectrum in VASP, 4 runs (97 to 99 atoms): 726 to 1,542 s each on 16 vCPUs (AMD EPYC)."]}